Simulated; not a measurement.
{"formula": "PbIF", "space_group": "P4/nmm", "property": "Seebeck coefficient against doping and temperature", "of": {"carriers": "holes"}, "method": {"name": "Boltzmann equation at a constant relaxation time, on r²SCAN's bands with spin–orbit coupling and without rVV10", "program": "The DFT code and BoltzTraP2 26.3.1", "known_error": "In our only tests with gaps over 1 eV in r²SCAN, on three oxides and TiCoSb, whose gaps reach 2.2 eV, it fell short of all 14 measured coefficients, typically by a third. Our checks add no k-points between the lines that a note describes, so a value can occasionally be off by several times what they show, above all where many bands cross near an edge, as in a supercell."}, "notes": ["Each mass is that of one parabolic band with as many holes and the same conductivity or Seebeck coefficient.", "The values without an axis are for grains of all orientations side by side.", "While one sign of carrier conducts, the coefficient depends on how the relaxation time changes with energy, and not on its length. The second set of values has scattering in proportion to the density of states, which in doped crystals missed measurements by more, nearly always falling short, and sometimes had the wrong sign.", "Doping only moves the Fermi level in the static crystal's bands, which is crude at 10²¹ per cm³. Phonon drag and polarons are left out, and whether the crystal can be so doped or so heated isn't calculated.", "The remaining notes are on the crystal's structure and ground state.", "Without spin–orbit coupling, the gap in r²SCAN+rVV10 of a halide of Tl or Pb is typically about 10% too narrow.", "With spin–orbit coupling a gap in r²SCAN+rVV10 is usually too narrow, so it needn't be nearer the real one than the gap without."], "values": {"net_doping_per_cm3": [1e+18, 1e+19, 1e+20, 1e+21], "seebeck_coefficient_microvolt_per_K": {"300 K": [498, 304, 141, 94], "600 K": [659, 463, 280, 150], "900 K": [752, 554, 361, 192]}, "seebeck_coefficient_with_scattering_by_density_of_states_microvolt_per_K": {"300 K": [432, 238, 64, 3], "600 K": [542, 344, 157, 50], "900 K": [627, 429, 237, 99]}, "seebeck_coefficient_by_axis_microvolt_per_K": {"a": {"300 K": [504, 310, 151, 113], "600 K": [686, 490, 308, 170], "900 K": [777, 579, 385, 208]}, "c": {"300 K": [488, 293, 123, 20], "600 K": [595, 398, 208, 43], "900 K": [654, 455, 260, 74]}}, "conductivity_over_relaxation_time_1e18_per_ohm_m_s": {"300 K": [0.025, 0.24, 2.1, 13], "600 K": [0.017, 0.17, 1.6, 12], "900 K": [0.013, 0.13, 1.3, 11]}, "conductivity_over_relaxation_time_by_axis_1e18_per_ohm_m_s": {"a": {"300 K": [0.023, 0.22, 2.0, 15], "600 K": [0.018, 0.18, 1.7, 15], "900 K": [0.016, 0.16, 1.6, 15]}, "c": {"300 K": [0.028, 0.28, 2.3, 7.8], "600 K": [0.015, 0.15, 1.3, 5.6], "900 K": [0.0079, 0.078, 0.72, 4.0]}}, "undoped_seebeck_coefficient_microvolt_per_K": {"900 K": -672}, "undoped_seebeck_coefficient_with_scattering_by_density_of_states_microvolt_per_K": {"900 K": -992}, "undoped_seebeck_coefficient_by_axis_microvolt_per_K": {"a": {"900 K": -679}, "c": {"900 K": -641}}, "undoped_conductivity_over_relaxation_time_1e18_per_ohm_m_s": {"900 K": 7.3e-05}, "undoped_conductivity_over_relaxation_time_by_axis_1e18_per_ohm_m_s": {"a": {"900 K": 8.9e-05}, "c": {"900 K": 4e-05}}, "undoped_carriers_of_each_sign_per_cm3": {"900 K": 1000000000000000.0}, "fermi_level_below_the_valence_band_top_eV": {"300 K": [-0.08, -0.02, 0.06, 0.18], "600 K": [-0.25, -0.13, 0.0, 0.16], "900 K": [-0.45, -0.27, -0.09, 0.12]}, "conductivity_mass_in_electron_masses": {"300 K": [1.1, 1.2, 1.3, 2.2], "600 K": [1.7, 1.7, 1.8, 2.3], "900 K": [2.1, 2.1, 2.2, 2.5]}, "seebeck_mass_in_electron_masses": {"300 K": [1.0, 1.0, 1.2, 3.4], "600 K": [1.8, 1.8, 2.0, 3.1], "900 K": [2.5, 2.5, 2.6, 3.0]}, "highest_power_factor_over_relaxation_time_1e10_W_per_m_K2_s": {"300 K": 11, "600 K": 27, "900 K": 42}, "doping_at_that_power_factor_per_cm3": {"300 K": 1e+21, "600 K": 1e+21, "900 K": 1e+21}, "seebeck_coefficient_at_that_power_factor_microvolt_per_K": {"300 K": 94, "600 K": 150, "900 K": 192}, "with_a_coefficient_of_at_least_100_microvolt_per_K": {"highest_power_factor_over_relaxation_time_1e10_W_per_m_K2_s": {"300 K": 11}, "doping_at_that_power_factor_per_cm3": {"300 K": 8e+20}, "seebeck_coefficient_at_that_power_factor_microvolt_per_K": {"300 K": 101}}, "gap_of_these_bands_eV": 1.81}, "structure": {"origin_choice": 2, "cell": {"a": 4.21, "c": 8.906}, "sites": [["Pb", "2c", 0.25, 0.25, 0.1607], ["I", "2c", 0.25, 0.25, 0.6654], ["F", "2a", 0.75, 0.25, 0]], "relaxed_in": "r²SCAN+rVV10", "starting_structure": "a measured one from the Crystallography Open Database"}, "ground_state": {"method": "r²SCAN+rVV10", "program": "dft", "energy_above_hull_meV_per_atom": 0, "magnetic_order": "none"}, "notes_on_the_results": {"notes": ["The bands have a gap of 1.81 eV, against a gap of 2.19 eV without spin–orbit coupling.", "Within 0.3 eV of their top, the valence bands have maxima at Z (one valley). Valleys with a barrier of under 15 meV between them count as one. Where two bands cross, the interpolation can make the crossing look like a valley.", "The sums count the calculated bands' states within 1.2 eV of the band edges, with BoltzTraP2's limit on the Fermi function's argument (fd._FD_XMAX) set to 60. For the second set, our script finds the mean squared velocity at each energy in bins of 0.005 meV, on up to eight randomly shifted k-meshes.", "BoltzTraP2 interpolated the bands from 343 k-points that symmetry leaves distinct, and misses further points near the edges by about 1 meV. The crystal's lattice planes lie up to 8.9 Å apart, so each k-point near a band edge was put on a line of 12 across the zone, at right angles to those planes. As a check, the sums were repeated with lines of half as many, and with a Fourier series that is smoother from one line to the next, each time with other random shifts. That changes the given tables of Seebeck coefficients and conductivities by 1% or less, with a coefficient's size taken as at least 86 μV/K and at most 500.", "The undoped values hang on the gap, and the coefficient above all on the assumption that electrons and holes have the same relaxation time. At 900 K they hold only for a perfect crystal, since a real one's defects can outnumber so few carriers. At 300 and 600 K so few carriers cross the gap that they aren't given.", "The highest power factor is sought among the dopings of 10¹⁷ to 10²¹ per cm³ that give the coefficient the carriers' own sign, and leave the Fermi level within 0.5 eV of the gap. At 300, 600 and 900 K it is still rising at one of those limits. At 300 K its coefficient is under 100 μV/K in size, so the carriers' own conduction of heat would leave a poor thermoelectric."]}, "run_times": {"this_property": ["r²SCAN single point, 2 runs (6 atoms): 5 s (64 k-points) and 10 s (294 k-points) on 4 vCPUs (AMD EPYC).", "r²SCAN single point with band energies, 2 runs (6 atoms, 64 k-points): 6 s (bands at 11 k-points) and 8 s (bands at 64 k-points) on 4 vCPUs (AMD EPYC).", "r²SCAN+SOC single point with band energies, 2 runs (6 atoms, 64 k-points): 9 s (bands at 40 k-points) and 12 s (bands at 100 k-points) on 16 vCPUs (AMD EPYC).", "r²SCAN+SOC single point with band energies (6 atoms, 64 k-points, bands at 19 k-points): 19 s on 4 vCPUs (AMD EPYC).", "r²SCAN+SOC single point with band energies (6 atoms, 64 k-points, bands at 218 k-points): 2.2 min on 4 vCPUs (Intel Xeon).", "BoltzTraP2, band interpolation and Boltzmann transport, 3 runs (6 atoms, 6 bands): from 12 s (343 irreducible k-points) to 14 s (210 irreducible k-points) on 4 vCPUs (Intel Xeon), summing to 39 s.", "BoltzTraP2, band interpolation and search for valleys (6 atoms, 6 bands, 131 irreducible k-points): 2 s on 4 vCPUs (AMD EPYC).", "Together these used 20 vCPU-minutes."]}}